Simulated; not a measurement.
{"material": "Ti2N", "structure_type": "space group P4_2/mnm", "space_group": "P4_2/mnm (136)", "method": "Plane-wave PAW DFT, on a perfect, fully ordered crystal. r²SCAN, PBEsol and RPBE each relaxed it at 0 K within its space group, and searched its primitive cell for a lower electronic or magnetic state. Each keeps its own lattice. The main method is r²SCAN, whose lattice and moments any further method takes, with no such search. Spin–orbit coupling is left out unless it's named. Each film or square line is a flawless single crystal at 295 K, with the bulk's bands, and with walls that are assumed to scatter every electron diffusely. Grain boundaries, liners, surface states and confinement are left out, so the narrowest widths only show that model's limit. It's solved in the relaxation-time approximation, in which each state takes the transport time of the nearest patch of the Fermi surface in the bulk's full Boltzmann solution for scattering by phonons. A mean is over 192 evenly spread orientations, as for long grains in series.", "lab_check": "This model passed its lab check on elemental metals' films. With diffuse faces the main method differed from 16 measured rises in resistivity of thin single-crystal films, of 6 elemental metals and nearly all from one laboratory, by 39% on average (12 too low), where our limit for passing is 50%, and gave about half of the one magnet's. It differed from 12 less certain values by a factor of 1.5 on average. An earlier study of this model missed a stricter limit on more films. Lines are unchecked. No compound has a firm check.", "conventional_cell_by_method": {"r²SCAN": {"a_A": 4.9349, "c_A": 3.0228}, "PBEsol": {"a_A": 4.9025, "c_A": 3.0034}, "RPBE": {"a_A": 4.9864, "c_A": 3.0537}}, "primitive_cell_in_r²SCAN": {"vectors_A": [[4.9349, 0.0, 0.0], [0.0, 4.9349, 0.0], [0.0, 0.0, 3.0228]], "fractional_sites": [["Ti", 0.297, 0.297, 0.0], ["Ti", 0.703, 0.703, 0.0], ["Ti", 0.203, 0.797, 0.5], ["Ti", 0.797, 0.203, 0.5], ["N", 0.0, 0.0, 0.0], ["N", 0.5, 0.5, 0.5]]}, "largest_difference_from_a_fuller_solution_on_the_Cartesian_axes_at_5_to_20_nm_percent": {"r²SCAN": 1.0, "PBEsol": 1.0, "RPBE": 1.0}, "widths_nm": [2, 3, 4, 5, 7, 10, 15, 20, 30, 50], "mean_resistivity_uohm_cm": {"r²SCAN": {"bulk": 29.3, "film": [68.9, 56.6, 50.0, 45.9, 41.1, 37.4, 34.5, 33.1, 31.7, 30.7], "line": [113.0, 85.3, 71.1, 62.5, 52.7, 45.3, 39.6, 36.8, 34.2, 32.1]}, "PBEsol": {"bulk": 24.7, "film": [61.2, 49.9, 43.9, 40.1, 35.7, 32.2, 29.6, 28.2, 27.0, 26.0], "line": [103.0, 77.0, 63.8, 55.8, 46.6, 39.7, 34.4, 31.8, 29.2, 27.3]}, "RPBE": {"bulk": 30.3, "film": [69.5, 57.2, 50.7, 46.7, 41.9, 38.2, 35.4, 34.0, 32.7, 31.7], "line": [113.0, 85.6, 71.5, 63.1, 53.3, 46.0, 40.4, 37.7, 35.1, 33.1]}}, "least_and_most_of_the_orientations_tried_in_r²SCAN_uohm_cm": {"film": {"5 nm": [17.4, 61.4], "10 nm": [15.1, 49.3], "20 nm": [14.0, 43.1]}, "line": {"5 nm": [21.9, 81.7], "10 nm": [17.2, 58.7], "20 nm": [15.0, 47.5]}}, "by_top_face_in_r²SCAN_uohm_cm": {"(001), with the current along [100]": {"film": {"5 nm": 61.4, "10 nm": 49.3, "20 nm": 43.1}, "line": {"5 nm": 79.1, "10 nm": 57.6, "20 nm": 47.0}}, "(001), with the current at right angles to [100]": {"film": {"5 nm": 61.4, "10 nm": 49.3, "20 nm": 43.1}, "line": {"5 nm": 79.2, "10 nm": 57.6, "20 nm": 47.0}}, "(100), with the current along [001]": {"film": {"5 nm": 17.4, "10 nm": 15.1, "20 nm": 14.0}, "line": {"5 nm": 21.9, "10 nm": 17.3, "20 nm": 15.0}}, "(100), with the current at right angles to [001]": {"film": {"5 nm": 53.7, "10 nm": 45.5, "20 nm": 41.3}, "line": {"5 nm": 79.2, "10 nm": 57.6, "20 nm": 47.0}}, "(110), with the current along [001]": {"film": {"5 nm": 17.5, "10 nm": 15.1, "20 nm": 14.0}, "line": {"5 nm": 21.9, "10 nm": 17.2, "20 nm": 15.0}}, "(110), with the current at right angles to [001]": {"film": {"5 nm": 54.8, "10 nm": 46.2, "20 nm": 41.6}, "line": {"5 nm": 80.4, "10 nm": 58.3, "20 nm": 47.3}}, "(101), with the current along [010]": {"film": {"5 nm": 60.3, "10 nm": 48.7, "20 nm": 42.7}, "line": {"5 nm": 79.6, "10 nm": 57.9, "20 nm": 47.2}}, "(101), with the current at right angles to [010]": {"film": {"5 nm": 51.9, "10 nm": 41.1, "20 nm": 35.6}, "line": {"5 nm": 66.4, "10 nm": 47.7, "20 nm": 38.7}}, "(111), with the current along [10-1]": {"film": {"5 nm": 51.0, "10 nm": 40.6, "20 nm": 35.3}, "line": {"5 nm": 66.8, "10 nm": 48.0, "20 nm": 38.9}}, "(111), with the current at right angles to [10-1]": {"film": {"5 nm": 55.0, "10 nm": 44.0, "20 nm": 38.5}, "line": {"5 nm": 73.4, "10 nm": 52.7, "20 nm": 42.6}}}, "mean_resistivity_of_a_10_nm_line": {"range_across_methods_as_percent_of_their_mean": 15.0, "over_copper's_in_the_same_functional": {"r²SCAN": 5.58, "PBEsol": 4.94, "RPBE": 5.3}}, "mean_resistivity_of_a_5_nm_line": {"range_across_methods_as_percent_of_their_mean": 12.0, "over_copper's_in_the_same_functional": {"r²SCAN": 4.31, "PBEsol": 3.89, "RPBE": 4.09}}, "run_times": ["r²SCAN relaxation of the crystal, with a search for lower electronic states, in the DFT code (6 atoms): 65 s on 32 vCPUs (AMD EPYC 9755).", "PBEsol relaxation of the crystal, with a search for lower electronic states, in the DFT code (6 atoms): 62 s on 32 vCPUs (Intel Xeon).", "RPBE relaxation of the crystal, with a search for lower electronic states, in the DFT code (6 atoms): 59 s on 32 vCPUs (AMD EPYC 9755).", "r²SCAN phonons and phonon-limited resistivity, in the DFT code (6 atoms): 104 s on one H100.", "PBEsol phonons and phonon-limited resistivity, in the DFT code (6 atoms): 76 s on one H100.", "RPBE phonons and phonon-limited resistivity, in the DFT code (6 atoms): 47 s on one H100."]}